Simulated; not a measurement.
{"formula": "Ba2PdSn3", "space_group": "Fmmm", "property": "plasma frequency and Fermi velocity", "method": {"name": "r²SCAN", "program": "The DFT code and BoltzTraP2 26.3.1", "known_error": "In our tests on 28 metals, its plasma frequencies missed the measured ones by 13% in the median and were mostly too high, most of all in the magnets Fe and FeSn, at 1.7 and 2.6 times the measured."}, "notes": ["BoltzTraP2 interpolated the bands from 1707 irreducible k-points. The sums over the Fermi surface are at 300 K, without spin–orbit coupling. The plasma frequency is Drude's, unscreened. All electrons are taken to have one mean free path λ, which isn't calculated. Correlations that make electrons heavier are left out."], "values": {"plasma_frequency_eV": 2.45, "rms_fermi_velocity_1e5_m_per_s": 3.77, "resistivity_times_mean_free_path_1e-16_ohm_m2": 34.7, "lowest_plasma_frequency_eV": 1.45, "highest_plasma_frequency_eV": 2.89, "resistivity_times_mean_free_path_along_best_axis_1e-16_ohm_m2": 26.0, "resistivity_times_mean_free_path_along_worst_axis_1e-16_ohm_m2": 72.9}, "structure": {"cell": {"a": 9.529, "b": 10.122, "c": 16.521}, "sites": [["Ba", "8f", 0.25, 0.25, 0.25], ["Ba", "8h", 0, 0.2491, 0], ["Pd", "8i", 0, 0, 0.167], ["Sn", "8i", 0, 0, 0.3268], ["Sn", "16n", 0.2403, 0, 0.0866]], "relaxed_in": "r²SCAN", "starting_structure": "a calculated one from the Alexandria database"}, "ground_state": {"method": "r²SCAN", "program": "dft", "energy_above_hull_meV_per_atom": 24, "magnetic_order": "none"}, "notes_on_the_results": {"notes": ["The plasma frequency is 2.89 eV along c, 2.74 along a and 1.45 along b, with a root mean square of 2.45. On their own k-mesh, these sums have 0.53 states per eV and atom at the Fermi level.", "The resistivity times λ is 26.0 × 10⁻¹⁶ Ω m² along c, 29.2 along a and 72.9 along b, with a harmonic mean of 34.7."]}, "run_times": {"this_property": ["r²SCAN single point with band energies, 10 runs (12 atoms, 128 k-points): from 13 s (bands at 42 k-points) to 49 s (bands at 854 k-points) on 16 vCPUs (AMD EPYC), summing to 5.2 min.", "BoltzTraP2, band interpolation and Boltzmann transport, 5 runs (12 atoms, 7 bands): from 2 s (42 irreducible k-points) to 17 s (1,707 irreducible k-points) on 4 vCPUs (AMD EPYC), summing to 31 s.", "Together these used 85 vCPU-minutes."]}}